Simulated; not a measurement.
{"formula": "Nb2VSb", "space_group": "P4_2/mmc", "property": "orbital make-up of the electronic states", "method": {"name": "r²SCAN, with Löwdin's projections of the states", "program": "our DFT code", "known_error": "In our tests on 61 crystals, our DFT code and VASP agreed within 0.05 eV on a centre and 1 point on a share nine times in ten, but another choice of orbitals often changes a share by 10 to 60% of itself, and typically moves a centre by 0.1 eV, or by 0.3 for an early metal's d and 0.7 for a metal's p."}, "notes": ["Our DFT code projects the states on free atoms' orbitals, made orthogonal by Löwdin's method, and our own script averages over energy, so counts and shares are approximate.", "A shell's centre is the mean energy of the middle 80% of its filled states, over all its element's atoms, and its marks are the means around their 10% and 90% points. Its count includes its share of the bonds, so a formally empty shell has one too.", "Energies are from the Fermi level, and states are counted down to −17 eV. A shell may have gaps between its marks, so its centre is a mean and needn't be a level. Weight in a distant band can pull a mark far out, and the centre too.", "Densities of states are of both spins, and are converged to about 5%, except beside narrow peaks and in dips. Those at the Fermi level are averaged over about 0.1 eV, so beside a steep edge they take in its tail.", "The rest of the states lies in shells that aren't named, such as most elements' outer s, or in no orbital, as between the atoms. Most metals' empty p shells aren't projected on, so their neighbours' counts and shares take in part of that weight.", "These states are calculated without spin–orbit coupling, which would split Sb 5p."], "caution": "The crystal's structure or ground state is in some doubt; see the notes after the results.", "structure": {"cell": {"a": 5.211, "c": 5.15}, "sites": [["Nb", "4j", 0.2494, 0, 0], ["V", "2f", 0.5, 0.5, 0.25], ["Sb", "2c", 0, 0.5, 0]], "relaxed_in": "r²SCAN", "starting_structure": "a calculated one from the Open Quantum Materials Database"}, "values": {"filled_shells": {"Nb 4d": {"electrons_per_atom": 4.5, "centre_eV": -2.06, "lower_mark_eV": -5.0, "upper_mark_eV": -0.4}, "V 3d": {"electrons_per_atom": 4.0, "centre_eV": -1.29, "lower_mark_eV": -3.3, "upper_mark_eV": -0.3}, "Sb 5s": {"electrons_per_atom": 1.4, "centre_eV": -10.7, "lower_mark_eV": -11.2, "upper_mark_eV": -8.4}, "Sb 5p": {"electrons_per_atom": 3.5, "centre_eV": -4.28, "lower_mark_eV": -5.6, "upper_mark_eV": -1.9}}, "states_at_the_fermi_level_per_eV_per_atom": 0.45, "mean_states_per_eV_per_atom_in_ranges_from_the_fermi_level": {"−1.5 to 0 eV": 1.12, "−0.3 to 0 eV": 1.03, "0 to 0.3 eV": 0.34, "0 to 1.5 eV": 0.56}, "shares_at_the_fermi_level_percent": {"Nb 4d": 52, "V 3d": 38, "Sb 5p": 2, "Sb 5s": 1, "the rest": 6}, "states_at_the_fermi_level_per_eV_per_atom_of_its_element": {"Nb 4d": 0.47, "V 3d": 0.69, "Sb 5s": 0.01, "Sb 5p": 0.04}}, "ground_state": {"method": "r²SCAN", "program": "our DFT code", "energy_above_hull_meV_per_atom": 62, "magnetic_order": "antiferromagnetic"}, "notes_on_the_results": {"notes": ["Within 1.5 eV of the Fermi level the density of states, per eV and atom and averaged over about 0.1 eV, is highest (1.43) at −0.30 eV. It stays above half of that from −2.48 to −0.08 eV, which reaches beyond those 1.5 eV. Within 1.5 eV of the Fermi level it is lowest (0.32) at +0.15 eV.", "The remaining notes are on the crystal's structure and ground state.", "Only some starts reach its moments, and DFT often gives such a metal moments that the real one lacks, so this one's may not be real."]}, "run_times": {"this_property": ["Our DFT code, r²SCAN single point with density of states (16 atoms, 175 k-points, 1,053-point k-mesh for the density of states, spin-polarised): 32 s on 16 vCPUs (AMD EPYC)."]}}